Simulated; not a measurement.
{"formula": "YBi(AsO4)2", "space_group": "I-4m2", "property": "surface energy and band edges", "of": {"face": "(1 0 0)", "termination": "2 O, with YBiAs2O4 at 1.29 Å beneath it as cut"}, "method": {"name": "r²SCAN on a slab, with HSE06 for the band edges that are marked so", "program": "dft", "known_error": "In our tests on ten faces, ionisation energies were on average 0.4 eV off in HSE06 and 0.8 in r²SCAN, and up to 1.1 and 1.7 too low (MgO), and seven faces' affinities 0.3 and 0.4 eV off on average, and up to 0.9 and 1.2; the surface energy is untested."}, "notes": ["The cut breaks 4.4 Bi–O (2.37 Å) and 4.4 Y–O (2.34 Å) bonds per nm², for the two new faces together.", "The slab is bare and stoichiometric. A learned potential (PET-OMat) chose its cut and starting positions, from which r²SCAN relaxed it, with its middle held. A reconstruction may have been missed.", "The remaining notes are on the crystal's structure and ground state.", "With spin–orbit coupling a gap in r²SCAN is usually too narrow, so it needn't be nearer the real one than the gap without."], "values": {"surface_energy_J_per_m2": 0.55, "ionisation_energy_eV": 7.36, "electron_affinity_eV": 3.45, "ionisation_energy_hse06_eV": 7.9, "electron_affinity_hse06_eV": 3.16, "gap_at_face_eV": 3.9, "tensile_surface_stress_averaged_over_directions_N_per_m": 1.0, "outer_atoms_move_out_from_slab_middle_A": {"O": -0.03}}, "structure": {"cell": {"a": 7.176, "c": 6.371}, "sites": [["Y", "2a", 0, 0, 0], ["Bi", "2c", 0, 0.5, 0.25], ["As", "2b", 0, 0, 0.5], ["As", "2d", 0, 0.5, 0.75], ["O", "8i", 0.1764, 0, 0.676], ["O", "8i", 0.3171, 0, 0.0825]], "relaxed_in": "r²SCAN", "starting_structure": "a calculated one, made by putting other elements into a structure from the Materials Project or the Crystallography Open Database and relaxing it with the learned potential PET-OMat", "slab": {"atoms": 60, "thickness_A": 17.9, "surface_cell": {"a": 6.37, "b": 7.18, "gamma": 90.0}}}, "ground_state": {"method": "r²SCAN", "program": "dft", "energy_above_hull_meV_per_atom": 13, "magnetic_order": "none"}, "notes_on_the_results": {"notes": ["The values leave out spin–orbit coupling, which takes the crystal's gap from 3.90 to 3.33 eV, and can move both band edges.", "The remaining notes are on the crystal's structure and ground state.", "Without spin–orbit coupling, a wide gap in r²SCAN of an oxide of Bi is typically within about 10% of the measured edge of absorption."]}, "run_times": {"this_property": ["The learned potential PET-OMat, first guess at the structure, which DFT may not use (12 atoms): 10 s on 4 vCPUs (AMD EPYC).", "The learned potential PET-OMat, screening and relaxations of candidate slabs, 3 runs (at most 128 atoms): from 1.9 min (1 face) to 5.8 min (13 faces) on 16 vCPUs, summing to 11 min.", "r²SCAN relaxation in a fixed cell, 6 runs (9 k-points, cell with vacuum): from 11 s (36 atoms, 6 steps) to 54 s (60 atoms, 6 steps) on 16 vCPUs, summing to 2.5 min.", "r²SCAN single point, 7 runs: from 17 s (12 atoms, 80 k-points) to 59 s (36 atoms, 12 k-points, cell with vacuum) on 4 vCPUs (Intel Xeon), summing to 4.4 min.", "r²SCAN single point, 7 runs (cell with vacuum): from 12 s (48 atoms, 16 k-points) to 44 s (60 atoms, 16 k-points) on 16 vCPUs, summing to 3.5 min.", "r²SCAN single point with band energies, 3 runs (cell with vacuum): from 30 s (48 atoms, 16 k-points, bands at 38 k-points) to 33 s (60 atoms, 12 k-points, bands at 16 k-points) on 16 vCPUs (AMD EPYC), summing to 95 s.", "r²SCAN single point with band energies, 2 runs (12 atoms, bands at 1 k-point): 9 s (32 k-points) and 9 s (45 k-points) on 4 vCPUs (Intel Xeon).", "HSE06 single point with band energies (12 atoms, 32 k-points, bands at 1 k-point): 23 s on 16 vCPUs (AMD EPYC).", "HSE06 single point, 3 runs (36 atoms, cell with vacuum): from 19 s (4 k-points) to 2.1 min (9 k-points) on 16 vCPUs, summing to 4.4 min.", "Together these used 6.5 vCPU-hours.", "These runs were for 3 cuts of its faces together."]}}